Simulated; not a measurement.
{"formula": "LaAu11Al", "space_group": "C2/m", "property": "relaxed structure and formation energy", "method": {"name": "r²SCAN", "program": "dft", "known_error": "On alloys and other crystals with few anions or none in our tests, it missed measured formation enthalpies by 0.05 eV per atom and volumes by 1.5% on average. Its competing phases and elements may have used any of our builds. Put on one zero, their energies agreed within 0.13 meV per atom in nine of ten, but about one magnetic run in fifty ended in another state."}, "notes": ["A learned potential took the relaxation's first steps, and DFT finished it. No distortion of lower symmetry was looked for, except any that an order of spins or orbitals brings, so the crystal may be unstable against one.", "The values with spin–orbit coupling rest on a further run, with no atom moved. All the others leave it out.", "The hull is built from a list of measured and predicted phases of these elements, in the same method. Most of those were relaxed by a learned potential and then loosely by DFT, which in a few left the potential's cell as it was.", "In our tests the cohesive energies of 22 transition metals missed by 0.4 eV per atom on average, and a compound carries its elements' errors in proportion.", "The states at the Fermi level are averaged over about 0.1 eV.", "A label such as Au1 counts that element's sites, in the structure's order.", "The formation energy is relative to double hcp La, fcc Au and fcc Al.", "Our list of phases has no other structure of this formula, so none was compared."], "values": {"formation_energy_eV_per_atom": -0.328, "energy_above_hull_meV_per_atom": 15, "cohesive_energy_eV_per_atom": 3.8, "band_gap_eV": 0.0, "states_at_fermi_level_per_eV_per_atom": 0.28, "unenhanced_sommerfeld_coefficient_mJ_per_K2_per_mol_of_atoms": 0.67, "density_g_per_cm3": 15.68, "volume_Å3_per_atom": 19.0, "magnetic_order": "none", "formation_energy_with_spin_orbit_eV_per_atom": -0.334, "band_gap_with_spin_orbit_eV": 0.0, "states_at_fermi_level_with_spin_orbit_per_eV_per_atom": 0.29, "dimensions_of_bonding": 3, "is_polar": false, "nearest_neighbours_Å": {"Au–Al": 2.61, "Au–Au": 2.75, "La–Au": 3.28}, "neighbours": {"La": "18 Au at 3.28 to 3.61 Å", "Au1": "2 Al at 2.76 Å, 8 Au (4 at 2.79 and 4 at 2.86 Å) and 2 La at 3.61 Å [icosahedron]", "Au2": "10 Au at 2.75 to 2.97 Å and 2 La at 3.57 Å [icosahedron]", "Au3": "1 Al at 2.61 Å, 9 Au at 2.75 to 3.16 Å and 2 La at 3.38 and 3.50 Å [distorted icosahedron]", "Au4": "11 Au at 2.79 to 3.44 Å, 1 Al at 2.89 Å and 1 La at 3.28 Å", "Al": "10 Au (4 at 2.61, 2 at 2.76 and 4 at 2.89 Å)"}, "shortest_distances_of_other_pairs_Å": {"La–Al": 3.74}, "lowest_mixture_of_other_formulas": [{"formula": "LaAu6", "space_group": "C2/c", "share_of_atoms": 0.538, "formation_energy_eV_per_atom": -0.484, "structure_is_by_analogy": true}, {"formula": "Au4Al", "space_group": "P2_13", "share_of_atoms": 0.385, "formation_energy_eV_per_atom": -0.212, "structure_is_from": "the Materials Project"}, {"formula": "Au", "share_of_atoms": 0.077}], "energy_above_that_mixture_meV_per_atom": 15}, "structure": {"cell": {"a": 5.521, "b": 13.15, "c": 7.214, "beta": 109.44}, "sites": [["La", "2a", 0, 0, 0], ["Au", "2c", 0, 0, 0.5], ["Au", "4e", 0.25, 0.25, 0], ["Au", "8j", 0.0836, 0.3942, 0.2216], ["Au", "8j", 0.1664, 0.1717, 0.3495], ["Al", "2d", 0, 0.5, 0.5]], "relaxed_in": "r²SCAN", "before_relaxation": {"source": "a calculated one from the Alexandria database", "space_group": "C2/m", "cell": {"a": 5.555, "b": 13.329, "c": 7.273, "beta": 109.68}, "sites": [["La", "2a", 0, 0, 0], ["Au", "2c", 0, 0, 0.5], ["Au", "4e", 0.25, 0.25, 0], ["Au", "8j", 0.0845, 0.3944, 0.2212], ["Au", "8j", 0.1663, 0.1713, 0.3494], ["Al", "2d", 0, 0.5, 0.5]]}}, "notes_on_the_results": {"notes": ["The relaxed crystal is itself among the listed phases, one from Alexandria.", "No lower state came from starting with parallel spins."]}, "run_times": {"relaxation_and_ground_state": ["The learned potential PET-MAD, first guess at the structure, which DFT may not use (13 atoms): 16 s on 4 vCPUs (AMD EPYC).", "r²SCAN single point, 2 runs (13 atoms): 22 s (160 k-points, light settings) and 26 s (45 k-points, spin-polarised) on 4 vCPUs (AMD EPYC).", "r²SCAN single point, 3 runs (13 atoms): from 12 s (160 k-points, spin-polarised, light settings) to 15 s (420 k-points) on 16 vCPUs, summing to 39 s.", "r²SCAN relaxation (13 atoms, 160 k-points, 6 steps): 25 s on 16 vCPUs (AMD EPYC).", "r²SCAN single point with band energies (13 atoms, 240 k-points, bands at 294 k-points): 31 s on 16 vCPUs (AMD EPYC).", "r²SCAN single point with density of states (13 atoms, 80 k-points, 640-point k-mesh for the density of states): 18 s on 16 vCPUs (AMD EPYC).", "r²SCAN+SOC single point with density of states (13 atoms, 80 k-points, 640-point k-mesh for the density of states): 57 s on 16 vCPUs (AMD EPYC).", "Together these used 50 vCPU-minutes."]}}